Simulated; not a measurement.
{"formula": "Sc6Al2CO", "space_group": "Fm-3m", "property": "electric field gradients and quadrupole couplings", "method": {"name": "r²SCAN", "program": "dft", "known_error": "In our tests on 74 crystals, 83 quadrupole couplings of various elements lay typically 10% from the measured ones, and within 25% four times in five, though small ones can be far off."}, "notes": ["The gradients are for atoms at rest. Vzz is the tensor's principal value of largest size. A coupling is the size of eQVzz/h, for the isotope's tabulated quadrupole moment Q (Stone, IAEA, INDC(NDS)-0833, 2021)."], "structure": {"cell": {"a": 8.868}, "sites": [["Sc", "24e", 0.2491, 0, 0], ["Al", "8c", 0.25, 0.25, 0.25], ["C", "4a", 0, 0, 0], ["O", "4b", 0.5, 0.5, 0.5]], "relaxed_in": "r²SCAN", "starting_structure": "a calculated one from the Alexandria database"}, "values": {"sites": {"Sc": {"Vzz_1e21_V_per_m2": -6.13, "asymmetry": 0.0, "Vzz_axis": "along ⟨100⟩ (along its bonds to C and O)", "isotope": "45Sc", "quadrupole_coupling_size_MHz": 32.6, "highest_NQR_line_MHz": 6.99}, "Al": {"Vzz_1e21_V_per_m2": 0.0}, "C": {"Vzz_1e21_V_per_m2": 0.0}, "O": {"Vzz_1e21_V_per_m2": 0.0}}}, "ground_state": {"method": "r²SCAN", "program": "dft", "energy_above_hull_meV_per_atom": 0, "magnetic_order": "none"}, "notes_on_the_results": {"notes": ["Among the atoms of Sc, Vzz lies along 3 different directions."]}, "run_times": {"this_property": ["r²SCAN single point with electric field gradients, 2 runs (10 atoms): 8 s (10×10×10 k-mesh) and 15 s (13×13×13 k-mesh) on 4 vCPUs (AMD EPYC)."]}}